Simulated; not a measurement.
{"formula": "Au2SiS3", "space_group": "Cmc2_1", "property": "Mössbauer parameters", "of": {"nucleus": "197Au"}, "method": {"name": "r²SCAN+rVV10", "program": "dft", "known_error": "Those of linear gold(I) were 11 to 38% too small, and those of square-planar gold(III) up to 1.9 mm/s off, most of all where the measured one is near zero."}, "notes": ["Spin–orbit coupling is left out, which can move the gradients at and beside Au. In our tests it moved some heavy elements' by next to nothing, and Bi's in Bi₂Se₃ by over half.", "The remaining notes are on the crystal's structure and ground state.", "The gap in r²SCAN+rVV10 is typically 20 to 30% too narrow, by our tests.", "With spin–orbit coupling a gap in r²SCAN+rVV10 is usually too narrow, so it needn't be nearer the real one than the gap without."], "caution": "The crystal's structure or ground state is in some doubt; see the notes after the results.", "structure": {"cell": {"a": 11.635, "b": 7.799, "c": 5.9}, "sites": [["Au", "8b", 0.1338, 0.0064, 0], ["Si", "4a", 0, 0.3621, 0.3359], ["S", "4a", 0, 0.3838, 0.7034], ["S", "8b", 0.1561, 0.2297, 0.2591]], "relaxed_in": "r²SCAN+rVV10", "starting_structure": "a calculated one from the Alexandria database"}, "values": {"sites": {"Au": {"isomer_shift_mm_per_s": null, "quadrupole_splitting_mm_per_s": -4.36, "Vzz_1e21_V_per_m2": -40.1, "asymmetry": 0.39, "Vzz_axis": "towards a neighbouring S"}}}, "ground_state": {"method": "r²SCAN+rVV10", "program": "dft", "energy_above_hull_meV_per_atom": 67, "magnetic_order": "none"}, "notes_on_the_results": {"notes": ["The parameters are for atoms at rest. Velocities are for the γ ray of 77.3 keV. The splitting has the sign of eQVzz, for the ground level's tabulated quadrupole moment Q of +547 mb (Stone, IAEA, INDC(NDS)-0833, 2021).", "At Au the isomer shift comes out as +0.96 mm/s.", "By Löwdin's projections in the DFT code, Au's d orbitals hold 9.71 electrons, and dxy + dx²−y² − (dxz + dyz)/2 − dz² is +0.21, with z along the axis of Vzz. These counts move charge from anions to cations, so they compare only between sites with like neighbours, and to about 0.03 electron. A positive imbalance makes Vzz more positive, but uneven p orbitals, which aren't counted, often outweigh it.", "The isomer shift is against a source in Pt, from the density at the nucleus by a straight line that is fitted to the measured shifts of 12 sites. It misses those by nearly a fifth of their range, so the shift isn't given as a value.", "The remaining notes are on the crystal's structure and ground state.", "Another structure of this formula, one built by analogy with a form of Ag₂SiS₃, in space group Pnnm, lies 7 meV per atom below the crystal."]}, "run_times": {"this_property": ["r²SCAN+rVV10 single point with electric field gradients (12 atoms, 160 k-points): 20 s on 4 vCPUs (Intel Xeon).", "r²SCAN+rVV10 single point (12 atoms, 160 k-points): 32 s on 4 vCPUs (AMD EPYC).", "Together these used 3.5 vCPU-minutes."]}}